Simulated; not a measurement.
{"material": "amorphous Sb₄₃Se₅₇", "nominal_atomic_percent": {"Sb": 43.0, "Se": 57.0}, "how_its_cells_were_made": "A learned potential (a NEP) cooled 6 melts of about 100 atoms (starting temperature 1200 K) at 0.7 to 2.1 K/ps, under 0.3 GPa, and another, PET-MAD, annealed them. VASP, in r²SCAN+rVV10 without spin, then relaxed each glass's atoms and volume at 0 K. The melts were cooled under a load, which was chosen to bring six trial glasses near their measured densities. So fast a quench leaves more disorder than a real glass has, and the composition may really crystallise or unmix.", "cell": "Number 4 of 6. One cell's values scatter about the glass's.", "atoms_in_the_cell": {"Sb": 44, "Se": 58}, "structure": {"method": "A learned potential's quench, last relaxed in r²SCAN+rVV10 by our DFT code.", "cubic_cell_side_angstrom": 14.611, "positions_angstrom": {"Sb": [[3.57, 1.16, 13.96], [11.05, 5.91, 13.58], [2.59, 4.52, 2.5], [5.65, 0.95, 6.25], [12.2, 1.09, 9.45], [6.87, 10.3, 13.73], [12.72, 11.38, 5.43], [12.32, 2.89, 2.58], [9.49, 13.73, 7.92], [3.28, 1.78, 8.76], [14.27, 0.89, 0.03], [8.97, 10.84, 4.87], [0.12, 13.03, 6.7], [0.2, 4.36, 9.48], [8.47, 2.06, 1.83], [9.01, 7.28, 10.72], [0.95, 13.17, 11.78], [6.79, 10.31, 10.72], [0.04, 2.81, 5.79], [1.27, 6.58, 5.75], [14.1, 8.92, 9.01], [12.02, 5.93, 8.07], [9.93, 8.52, 1.75], [6.94, 6.09, 13.84], [3.81, 13.06, 10.86], [4.17, 8.36, 1.6], [5.28, 12.48, 3.27], [9.43, 12.81, 1.33], [8.01, 3.49, 8.21], [12.27, 11.1, 9.84], [2.2, 7.39, 10.41], [5.34, 4.53, 10.58], [10.99, 2.26, 12.75], [1.8, 0.45, 3.0], [9.09, 1.44, 4.56], [14.45, 6.48, 1.15], [1.99, 10.73, 3.81], [7.19, 13.97, 12.71], [1.64, 8.81, 12.82], [5.35, 3.66, 1.95], [4.08, 10.75, 7.5], [14.08, 10.34, 1.06], [9.3, 6.77, 5.1], [6.39, 7.8, 7.56]], "Se": [[1.96, 4.73, 7.48], [11.15, 0.92, 7.04], [10.7, 12.76, 4.4], [6.86, 13.5, 5.17], [2.41, 2.26, 4.81], [4.71, 10.27, 4.52], [7.83, 3.82, 10.8], [9.42, 6.73, 7.8], [1.04, 10.62, 6.8], [7.09, 0.98, 8.41], [6.4, 7.37, 10.53], [8.72, 8.0, 13.6], [6.75, 10.37, 7.7], [11.53, 6.4, 1.54], [6.51, 6.1, 1.78], [14.38, 8.45, 2.85], [11.02, 3.34, 10.27], [2.89, 13.2, 4.54], [13.9, 13.08, 9.14], [11.37, 10.36, 0.66], [9.07, 4.37, 14.09], [14.23, 12.13, 2.99], [5.22, 12.52, 13.64], [7.13, 12.9, 10.3], [13.93, 7.81, 13.6], [0.78, 1.78, 9.48], [7.84, 10.92, 2.45], [2.76, 10.6, 1.24], [13.06, 7.92, 6.79], [10.27, 14.15, 10.34], [14.12, 5.05, 4.5], [12.89, 0.36, 12.5], [7.02, 2.92, 5.14], [9.18, 12.37, 13.36], [3.66, 10.54, 10.25], [12.8, 3.91, 13.61], [5.06, 3.38, 14.0], [7.31, 14.42, 1.24], [4.94, 8.47, 13.71], [5.58, 4.49, 7.96], [10.87, 1.17, 1.21], [4.54, 1.86, 10.99], [0.01, 10.78, 12.03], [10.51, 3.64, 4.26], [3.8, 8.17, 7.32], [7.13, 8.01, 4.85], [13.42, 1.11, 4.13], [12.43, 7.15, 10.3], [3.22, 13.83, 8.36], [1.36, 13.52, 14.39], [10.97, 11.28, 7.6], [4.16, 0.83, 1.97], [1.46, 2.68, 14.1], [9.39, 9.8, 10.53], [10.81, 8.89, 4.33], [3.47, 6.07, 4.35], [2.59, 6.45, 0.56], [1.67, 5.06, 11.44]]}}, "density": {"method": "The volume that VASP's r²SCAN+rVV10 gave after the learned potential's quench.", "known_error": "It was about 4% under the measured density in 32 chalcogenide glasses and films.", "g_per_cm3": 5.29}, "thermal_conductivity": {"method": "Calculated by the harmonic theory of Allen and Feldman, in r²SCAN+rVV10 without spin, by our plane-wave PAW DFT code. That relaxed the cell's atoms again at its volume, to 0.003 eV/Å, and found its force constants by perturbation theory, at 300 eV and Γ. They were interpolated to 4×4×4 wavevectors. The long-ranged forces of the Born charges are left out in this cell, where the filled and empty levels at that k-point, which may be a defect's, lie within 0.5 eV, and the levels there are smeared by 0.05 eV. A mode's diffusivity sums its couplings to the others by the heat flux, and we gave that sum's delta function a Gaussian's standard deviation of 0.32 meV, which is four spacings of the lower half of the modes. The modes have Bose–Einstein statistics, and the structure is frozen at every temperature. Anharmonicity, the long free paths of sound waves, any electrons' heat and a film's interfaces are left out.", "known_error": "It usually reads low, and it failed its check on changes. For about 35 chalcogenide glasses and films at room temperature, it gave a median of about 0.75 of the measured value, and 0.6 to 1.15 for eight in ten. Most bulk selenides read about 0.7, as did Ge₂Sb₂Te₅, the best-measured film, while one laboratory's films and two Te-rich glasses mostly read high. It followed the changes among bulk Ge–Ga–Se glasses, but among like tellurides it did worse than assuming none. Other temperatures are unchecked, and many such glasses soften or crystallise below 600 K.", "at_300_k_w_per_m_k": 0.174, "along_x_y_and_z_at_300_k_w_per_m_k": [0.19, 0.163, 0.17], "by_temperature_w_per_m_k": {"100 K": 0.157, "150 K": 0.167, "200 K": 0.171, "250 K": 0.173, "300 K": 0.174, "400 K": 0.176, "500 K": 0.176, "600 K": 0.176}}, "notes_on_the_results": {"remarks": ["1 of the 6 melts showed Bragg peaks at first, and ended amorphous only when cooled again, faster."]}, "run_times": ["r²SCAN+rVV10 relaxation, perturbation theory and Allen–Feldman sums in our DFT code (102 atoms): 1,249 s on 16 vCPUs (AMD EPYC)."]}